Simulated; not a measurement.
{"formula": "Sr3SiO5", "space_group": "I4/mcm", "property": "band gap under pressure", "method": {"name": "r²SCAN, from cells of slightly less and more volume with the shape and atoms relaxed, at 0 K", "program": "dft", "known_error": "In our tests of r²SCAN on nine mostly stiff crystals without moments, the gap's dE/d ln V was on average 1.0 eV from the measured one and its dE/dP 7 meV per GPa, though a soft crystal's error per GPa can be many times that."}, "notes": ["The remaining notes are on the crystal's structure and ground state.", "The gap in r²SCAN is typically 20 to 30% too narrow, by our tests."], "caution": "Some of these results are doubtful; see the notes after them.", "structure": {"cell": {"a": 6.868, "c": 10.816}, "sites": [["Sr", "4a", 0, 0, 0.25], ["Sr", "8h", 0.1817, 0.6817, 0], ["Si", "4b", 0, 0.5, 0.25], ["O", "4c", 0, 0, 0], ["O", "16l", 0.1331, 0.6331, 0.3421]], "relaxed_in": "r²SCAN", "starting_structure": "a calculated one from the Materials Project"}, "values": {"gap_slope_with_pressure_meV_per_GPa": null, "gap_slope_with_log_volume_eV": null, "least_direct_gap_slope_with_log_volume_eV": -5.6, "hydrostatic_bulk_modulus_GPa": 94.6}, "ground_state": {"method": "r²SCAN", "program": "dft", "energy_above_hull_meV_per_atom": 11, "band_gap_eV": 4.65, "magnetic_order": "none"}, "notes_on_the_results": {"notes": ["With 2% less and more volume (steps of 0.02 in ln V), and the shape and atoms relaxed, the pressure changes by +1.98 and −1.81 GPa, which is a bulk modulus of 94.6 GPa. Each 1% of volume changes a by 0.40% and c by 0.21%.", "The r²SCAN gap changes by +75 meV when squeezed and by −118 meV when stretched. Those make no single slope, as the bottom of the conduction bands moves to another k-point when squeezed. The squeezed side alone gives a dE/d ln V of −3.73 eV and the stretched side −5.88, and neither counts as a result.", "The least direct gap changes by +112 meV when squeezed and by −112 meV when stretched, so its dE/d ln V is −5.60 eV and its dE/dP is 59.2 meV per GPa.", "The remaining notes are on the crystal's structure and ground state.", "Another structure of this formula, a measured one (COD 4001112) in space group P4/ncc, lies 5 meV per atom below the crystal."]}, "run_times": {"this_property": ["r²SCAN relaxation in a fixed cell, 5 runs (18 atoms, 144 k-points): from 6 s (2 steps) to 10 s (1 step) on 16 vCPUs (AMD EPYC), summing to 44 s.", "r²SCAN single point with band energies, 3 runs (18 atoms, 75 k-points, bands at 32 k-points): 15 to 24 s each on 4 vCPUs, summing to 56 s.", "Together these used 15 vCPU-minutes."]}}